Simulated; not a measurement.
{"formula": "LiTlZn2O4", "space_group": "I-42m", "property": "effective masses", "method": {"name": "r²SCAN without spin–orbit coupling or phonons, as the bare bands' conductivity masses, averaged over each edge's carriers at 300 K", "program": "The DFT code and BoltzTraP2 26.3.1"}, "notes": ["A carrier's mass is the harmonic mean over directions.", "The distance to the next band is the least at one k-point, among the states within 0.1 eV of the edge.", "The remaining notes are on the crystal's structure and ground state.", "The gap of an oxide of Zn, Cd, In or tetravalent Sn in r²SCAN is often half the real one."], "caution": "Some of these results are doubtful; see the notes after them.", "structure": {"cell": {"a": 4.603, "c": 9.551}, "sites": [["Li", "2a", 0, 0, 0], ["Tl", "2b", 0, 0, 0.5], ["Zn", "4d", 0, 0.5, 0.25], ["O", "8i", 0.2322, 0.2322, 0.1332]], "relaxed_in": "r²SCAN", "starting_structure": "a calculated one from the Alexandria database"}, "values": {"electron_mass_mₑ": 0.22, "electron_masses_by_direction_mₑ": {"in the ab plane": 0.21, "along c": 0.24}, "electron_density_of_states_mass_mₑ": 0.21, "effective_density_of_conduction_states_at_300_K_per_cm3": 2.4e+18, "conduction_bottom_at": "Γ", "distance_to_the_next_conduction_band_eV": 4.9, "hole_mass_mₑ": 1.7, "hole_masses_by_direction_mₑ": {"in the ab plane": 1.6, "along c": 1.9}, "hole_density_of_states_mass_mₑ": 3.4, "effective_density_of_valence_states_at_300_K_per_cm3": 1.5e+20, "valence_top_at": "Γ", "distance_to_the_next_valence_band_eV": 0.0}, "ground_state": {"method": "r²SCAN", "program": "dft", "energy_above_hull_meV_per_atom": 27, "magnetic_order": "none"}, "notes_on_the_results": {"notes": ["Two bands meet at the valence top, to within 5 meV.", "The gap of these bands, 0.75 eV, is well under HSE06's with spin–orbit coupling, 1.85, so a light band's mass is probably too light."], "on_the_method": {"known_error": "These bands' gap is far from HSE06's, which our tests don't cover, and a light band's mass can then be off by a factor of two or more."}}, "run_times": {"this_property": ["r²SCAN single point with band energies, 4 runs (8 atoms, 245 k-points): from 8 s (bands at 43 k-points) to 27 s (bands at 190 k-points) on 4 vCPUs (Intel Xeon), summing to 71 s.", "r²SCAN single point with band energies, 2 runs (8 atoms, 245 k-points, bands at 320 k-points): 6 to 17 s each on 16 vCPUs.", "BoltzTraP2, band interpolation and Boltzmann transport (8 atoms, 4 bands, 525 irreducible k-points): 26 s on 4 vCPUs (Intel Xeon).", "Together these used 13 vCPU-minutes."]}}